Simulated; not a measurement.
{"formula": "Sc6Mn2Ga", "space_group": "Immm", "property": "electric field gradients and quadrupole couplings", "method": {"name": "r²SCAN", "program": "dft", "known_error": "In our tests on 74 crystals, none a known magnet or with a U, 83 quadrupole couplings lay typically 10% from the measured ones, but small ones can be far off, and in four salts with nearly degenerate d orbitals Fe's Mössbauer splittings were mostly 1.6 to 3 times too large."}, "notes": ["The gradients are for atoms at rest. Vzz is the tensor's principal value of largest size. A coupling is the size of eQVzz/h, for the isotope's tabulated quadrupole moment Q (Stone, IAEA, INDC(NDS)-0833, 2021). A site's number counts its element's sites in the structure's order.", "The gradients are those of the magnetic state, whose order, uneven filling of the orbitals or slight distortion can give a site a gradient or an asymmetry that the structure's symmetry forbids. Where it makes a site's atoms differ, the largest is given. An NQR line leaves out the hyperfine field of that order, which would split it.", "The remaining notes are on the crystal's structure and ground state.", "r²SCAN can give a metal moments that are too large, or that the real one lacks, and can choose the wrong order."], "caution": "Some of these results are doubtful; see the notes after them.", "values": {"sites": {"Sc1": {"Vzz_1e21_V_per_m2": -0.45, "asymmetry": 0.1, "isotope": "45Sc", "quadrupole_coupling_size_MHz": 2.39, "highest_NQR_line_MHz": 0.511}, "Sc2": {"Vzz_1e21_V_per_m2": -2.26, "asymmetry": 0.64, "isotope": "45Sc", "quadrupole_coupling_size_MHz": 12.0, "highest_NQR_line_MHz": 2.46}, "Sc3": {"Vzz_1e21_V_per_m2": -4.0, "asymmetry": 0.31, "isotope": "45Sc", "quadrupole_coupling_size_MHz": 21.3, "highest_NQR_line_MHz": 4.51}, "Mn1": {"Vzz_1e21_V_per_m2": 6.01, "asymmetry": 0.39, "isotope": "55Mn", "quadrupole_coupling_size_MHz": 48.0, "highest_NQR_line_MHz": 14.0}, "Mn2": {"Vzz_1e21_V_per_m2": -3.16, "asymmetry": 0.7, "isotope": "55Mn", "quadrupole_coupling_size_MHz": 25.2, "highest_NQR_line_MHz": 7.01}, "Ga1": {"Vzz_1e21_V_per_m2": -0.8, "asymmetry": 0.87, "Vzz_axis": "along b", "isotope": "69Ga", "quadrupole_coupling_size_MHz": 3.3, "highest_NQR_line_MHz": 1.84}, "Ga2": {"Vzz_1e21_V_per_m2": -6.07, "asymmetry": 0.53, "Vzz_axis": "along c", "isotope": "69Ga", "quadrupole_coupling_size_MHz": 25.1, "highest_NQR_line_MHz": 13.1}}}, "structure": {"cell": {"a": 8.887, "b": 9.18, "c": 9.245}, "sites": [["Sc", "8l", 0, 0.2123, 0.1744], ["Sc", "8m", 0.3, 0, 0.2485], ["Sc", "8n", 0.3218, 0.2738, 0], ["Mn", "4e", 0.1449, 0, 0], ["Mn", "4i", 0, 0, 0.3677], ["Ga", "2b", 0, 0.5, 0.5], ["Ga", "2d", 0.5, 0, 0.5]], "relaxed_in": "r²SCAN", "starting_structure": "a calculated one from the Alexandria database"}, "ground_state": {"method": "r²SCAN", "program": "dft", "energy_above_hull_meV_per_atom": 66, "magnetic_order": "ferromagnetic", "kind_of_order_is_decided_in_this_method": false}, "notes_on_the_results": {"notes": ["By Löwdin's projections, Ga1's p orbital along the axis of Vzz holds 1.01 electrons, and the two across it 1.01 each on average; Ga2's p orbital along the axis of Vzz holds 1.12 electrons, and the two across it 1.02 each on average. These counts move charge from anions to cations, so they compare only between sites with like neighbours, and to about 0.03 electron. In our tests an imbalance of under 0.2 electron followed the gradient poorly.", "At Sc1, Sc2, Sc3, Mn1 and Mn2, a coarser mesh of k-points may change the gradient by up to a quarter, or by 0.04 × 10²¹ V/m² where it is small.", "Where the asymmetry is near 1, Vzz's sign and axis say little.", "The remaining notes are on the crystal's structure and ground state.", "The magnetic order is undecided, since the lowest states are too close to rank with confidence."]}, "run_times": {"this_property": ["r²SCAN single point with electric field gradients, 2 runs (18 atoms, spin-polarised): 2.1 min (256 k-points) and 2.5 min (500 k-points) on 16 vCPUs (Intel Xeon).", "r²SCAN single point (18 atoms, 256 k-points, spin-polarised): 2.4 min on 16 vCPUs (Intel Xeon).", "Together these used 1.9 vCPU-hours."]}}